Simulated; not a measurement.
{"material": "GaN with Mg on 25% of the cation sites and Sn on 25% of the cation sites, stress-free", "wanted": "its permittivity, stiffness and piezoelectric constants", "series": ["GaN with 12 Mg on cation sites and 12 X on cation sites, in a cell of 48 formula units, stress-free: the element X changes", "GaN with 12 X on cation sites and 12 Sn on cation sites, in a cell of 48 formula units, stress-free: the element X changes", "GaN with n Mg on cation sites and n Sn on cation sites, in a cell of 48 formula units, stress-free: the number n changes"], "method": "Plane-wave PAW DFT in our DFT code, at 0 K, in a neutral periodic cell of 48 formula units, Ga24Mg12Sn12N48, with a smooth cutoff centred at 570 eV (510 in HSE06). Structures were searched with the learned potential PET-MAD, and relaxed on the forces of r²SCAN+rVV10. The cations are in one fixed quasi-random arrangement. The cell's a and c are relaxed, and it keeps its hexagonal shape. Values in r²SCAN, PBEsol, LDA and HSE06 are each relaxed again in that functional, on its own lattice. Gaps are between the last filled and the first empty level on four k-points that include Γ, after a search for lower electronic states. Optical permittivities and Born charges are by perturbation theory, on k-points that our DFT code refines. The ions' harmonic response, the stiffness and the Berry phases are by finite differences on a shifted 2×2×2 k-mesh, and in HSE06 on those four points.", "definitions": "Permittivities are relative and at fixed strain, stiffnesses are at fixed field, and piezoelectric constants are the proper ones. All are those of one domain, with no part from moving walls, hopping defects or a change of phase. Axis 3 is c, from a cation to the anion that it bonds along c, and the tensors are averaged about it. d33f = e33/C33 and e31f = e31 − e33·C13/C33 are a clamped film's, kt² = e33²/(e33² + ε₀·ε33·C33), and the sound speed is the longitudinal one at open circuit. The effective polar frequency is that at which one vibration with all the Born charges' strength would give the ions' part of the permittivity. The shifts are means along axis 3, for a field or a strain along it, and linearity is tested only there. Coordinations are Hoppe's effective ones.", "known_errors": ["Mean errors of r²SCAN+rVV10 against measurements at room temperature, with marks that were set beforehand: undoped wurtzites' stiffness, 5% on 15 values (mark 10%); undoped wurtzites' piezoelectric constants, 17% on 6 values (mark 20%); undoped wurtzites' static permittivity, 8% on 5 values (mark 15%); d33 in wurtzite alloys other than AlScN, 57% on 4 values (mark 30%), which misses; their gain in d33, 37% on 6 changes with doping (mark 50%); wurtzites' optical permittivity, 12% on 11 values (mark 10%) and 37% on 5 changes with doping (mark 50%), which misses.", "For GaN alone, the sizes were off by these amounts: static permittivity +0 to +1% (2 values); stiffness −2 to +5% (5 values); optical permittivity +1% (1 value).", "Most alloys' measured values are films' or resonators', and laboratories differ by up to about half, so that error may not all be the method's. Strained films, GaN's piezoelectric constants and hosts other than AlN, GaN and ZnO weren't checked against measurements.", "Against denser k-meshes, in three alloys, the semilocal permittivities, stiffnesses and e33 moved by 0.2% at most, and the shears' e by under 2%.", "In 8 polar cells VASP, along our DFT code's patterns of shifts, differed on average by 12.6% in the ions' part of ε33, 1.2% in e33 and 0.3% in C33.", "In 12 nitride alloys, the standard deviation between two or three quasi-random arrangements was 0 to 8% in e33, 1 to 12% in d33f and 0 to 5% in ε33."], "doubts": ["Some of these results are doubtful; see the notes after them."], "phases": {"wurtzite": {"static_permittivity_33": {"r²SCAN+rVV10": 11.7, "r²SCAN": 11.76, "PBEsol": 12.96, "LDA": 12.32, "HSE06": 11.12}, "static_permittivity_11": {"r²SCAN+rVV10": 10.38, "r²SCAN": 10.44, "PBEsol": 11.43, "LDA": 10.92, "HSE06": 9.89}, "optical_permittivity_33": {"r²SCAN+rVV10": 6.11, "r²SCAN": 6.09, "PBEsol": 7.11, "LDA": 6.73, "HSE06": 5.5}, "optical_permittivity_11": {"r²SCAN+rVV10": 5.87, "r²SCAN": 5.85, "PBEsol": 6.73, "LDA": 6.41, "HSE06": 5.33}, "e33_C_per_m2": {"r²SCAN+rVV10": 1.22, "r²SCAN": 1.14, "PBEsol": 1.18, "LDA": 1.26, "HSE06": 1.16}, "e31_C_per_m2": {"r²SCAN+rVV10": -0.53, "r²SCAN": -0.5, "PBEsol": -0.53, "LDA": -0.57, "HSE06": -0.5}, "e15_C_per_m2": {"r²SCAN+rVV10": -0.36, "r²SCAN": -0.33, "PBEsol": -0.36, "LDA": -0.39, "HSE06": -0.34}, "d33_pm_per_V": {"r²SCAN+rVV10": 6.1, "r²SCAN": 5.7, "PBEsol": 6.3, "LDA": 6.4, "HSE06": 5.7}, "d31_pm_per_V": {"r²SCAN+rVV10": -2.8, "r²SCAN": -2.6, "PBEsol": -2.9, "LDA": -3.0, "HSE06": -2.5}, "d15_pm_per_V": {"r²SCAN+rVV10": -4.9, "r²SCAN": -4.4, "PBEsol": -5.2, "LDA": -5.4, "HSE06": -4.4}, "d33f_pm_per_V": {"r²SCAN+rVV10": 4.28, "r²SCAN": 4.06, "PBEsol": 4.4, "LDA": 4.42, "HSE06": 4.06}, "e31f_C_per_m2": {"r²SCAN+rVV10": -0.92, "r²SCAN": -0.85, "PBEsol": -0.91, "LDA": -0.98, "HSE06": -0.86}, "thickness_coupling_kt2_percent": {"r²SCAN+rVV10": 4.8, "r²SCAN": 4.3, "PBEsol": 4.3, "LDA": 4.9, "HSE06": 4.6}, "C33_GPa": {"r²SCAN+rVV10": 284, "r²SCAN": 282, "PBEsol": 267, "LDA": 285, "HSE06": 287}, "C11_GPa": {"r²SCAN+rVV10": 278, "r²SCAN": 275, "PBEsol": 260, "LDA": 276, "HSE06": 282}, "C12_GPa": {"r²SCAN+rVV10": 115, "r²SCAN": 111, "PBEsol": 108, "LDA": 117, "HSE06": 113}, "C13_GPa": {"r²SCAN+rVV10": 91, "r²SCAN": 88, "PBEsol": 87, "LDA": 94, "HSE06": 90}, "C44_GPa": {"r²SCAN+rVV10": 74, "r²SCAN": 75, "PBEsol": 69, "LDA": 72, "HSE06": 78}, "sound_speed_along_c_km_per_s": {"r²SCAN+rVV10": 7.3, "r²SCAN": 7.28, "PBEsol": 7.09, "LDA": 7.24, "HSE06": 7.33}, "gap_eV": {"r²SCAN+rVV10": 0.86, "r²SCAN": 0.86, "PBEsol": 0.47, "LDA": 0.59, "HSE06": 1.68}, "lattice_constants_A": {"r²SCAN+rVV10": [3.301, 5.317], "r²SCAN": [3.309, 5.33], "PBEsol": [3.308, 5.33], "LDA": [3.277, 5.283], "HSE06": [3.306, 5.317]}, "what_explains_them_in_r²SCAN+rVV10": {"c_over_a": 1.611, "mean_u": 0.3795, "least_and_most_buckling_of_a_column_A": [0.55, 0.73], "volume_per_cation_site_A3": 25.09, "density_g_per_cm3": 5.599, "by_element": {"Ga": {"coordination": 3.9, "bond_A": 1.958, "bader_charge_e": 1.65, "born_charge_11_33_e": [2.67, 2.77], "shift_against_N_pm_per_MV_per_cm": 0.25, "shift_against_N_pm_per_percent_of_strain": 0.75}, "Mg": {"coordination": 3.9, "bond_A": 2.062, "bader_charge_e": 1.7, "born_charge_11_33_e": [1.86, 1.98], "shift_against_N_pm_per_MV_per_cm": 0.24, "shift_against_N_pm_per_percent_of_strain": 1.28}, "Sn": {"coordination": 3.9, "bond_A": 2.058, "bader_charge_e": 2.0, "born_charge_11_33_e": [3.23, 3.49], "shift_against_N_pm_per_MV_per_cm": 0.34, "shift_against_N_pm_per_percent_of_strain": 1.38}, "N": {"coordination": 3.9, "bond_A": 2.005, "bader_charge_e": -1.75, "born_charge_11_33_e": [-2.61, -2.75]}}, "largest_shear_stress_that_the_held_shape_leaves_GPa": 0.5, "effective_polar_frequency_11_33_per_cm": [512, 485], "ions'_part_of_the_permittivity_33": {"linear": 5.59, "between fields of ±1 MV/cm": 5.59}, "with_the_ions_clamped": {"e33_C_per_m2": -0.64, "C33_GPa": 380}, "ions'_part_of_e33_C_per_m2": {"linear": 1.86, "between strains of ±0.5%": 1.86}}}}, "changes": {"from": "GaN, stress-free", "the wurtzite phase's static permittivity along c": {"r²SCAN+rVV10": 1.16, "r²SCAN": 1.13, "PBEsol": 1.77, "LDA": 1.62, "HSE06": 0.84, "methods_agree_on_the_sign": "yes"}, "the wurtzite phase's e33, in C/m²": {"r²SCAN+rVV10": 0.43, "r²SCAN": 0.41, "PBEsol": 0.43, "LDA": 0.45, "HSE06": 0.39, "methods_agree_on_the_sign": "yes"}, "the wurtzite phase's d33 with its plane clamped, in pm/V": {"r²SCAN+rVV10": 2.32, "r²SCAN": 2.24, "PBEsol": 2.44, "LDA": 2.44, "HSE06": 2.14, "methods_agree_on_the_sign": "yes"}, "the wurtzite phase's thickness coupling kt², in %": {"r²SCAN+rVV10": 3.2, "r²SCAN": 2.9, "PBEsol": 2.8, "LDA": 3.2, "HSE06": 3.0, "methods_agree_on_the_sign": "yes"}, "the wurtzite phase's C33, in GPa": {"r²SCAN+rVV10": -120, "r²SCAN": -117, "PBEsol": -115, "LDA": -124, "HSE06": -114, "methods_agree_on_the_sign": "yes"}}, "r²SCAN+rVV10_structure_of_the_wurtzite_phase": {"cell_A": [[9.904, 0.0, 0.0], [0.0, 11.436, 0.0], [0.0, 0.0, 10.635]], "fractional_positions": {"Ga": "0.9946 0.0040 0.0046; 0.1680 0.2426 0.0006; 0.9989 0.0077 0.4985; 0.1605 0.2473 0.5022; 0.0020 0.1705 0.7492; 0.1642 0.4076 0.7483; 0.9968 0.6675 0.2552; 0.9978 0.4961 0.5099; 0.9979 0.6603 0.7459; 0.3263 0.1672 0.2524; 0.4990 0.4134 0.2528; 0.4988 0.2451 0.5076; 0.4991 0.9284 0.2521; 0.4950 0.9265 0.7510; 0.8353 0.2453 0.9886; 0.6711 0.0003 0.5021; 0.8391 0.2445 0.5095; 0.6653 0.1702 0.7448; 0.8302 0.4138 0.7462; 0.6642 0.4957 0.9928; 0.8397 0.9192 0.2536; 0.6700 0.4948 0.5108; 0.8352 0.7526 0.5024; 0.6730 0.6608 0.7513", "Mg": "0.0069 0.1625 0.2457; 0.1697 0.4066 0.2493; 0.1639 0.9276 0.2452; 0.1709 0.9258 0.7498; 0.3334 0.0067 0.0017; 0.3326 0.0090 0.4957; 0.3339 0.1629 0.7395; 0.5026 0.4141 0.7490; 0.3336 0.4923 0.9992; 0.3281 0.6626 0.7544; 0.6721 0.0001 0.9975; 0.8348 0.7536 0.9993", "Sn": "0.0015 0.4944 0.9934; 0.1592 0.7605 0.9938; 0.1548 0.7618 0.5092; 0.4974 0.2503 0.9913; 0.5029 0.7545 0.9850; 0.3295 0.6628 0.2429; 0.3290 0.4872 0.5058; 0.5052 0.7598 0.5141; 0.6693 0.1607 0.2510; 0.8363 0.4128 0.2536; 0.6715 0.6689 0.2508; 0.8385 0.9207 0.7507", "N": "0.9874 0.9971 0.1845; 0.1737 0.2444 0.1806; 0.9960 0.1695 0.4412; 0.1523 0.4152 0.4426; 0.9988 0.0116 0.6817; 0.1567 0.2517 0.6842; 0.9990 0.1677 0.9361; 0.1649 0.4058 0.9335; 0.9989 0.5066 0.1901; 0.1562 0.7460 0.1934; 0.9911 0.6598 0.4406; 0.1556 0.9237 0.4384; 0.9956 0.4964 0.6933; 0.1541 0.7464 0.6983; 0.9973 0.6629 0.9304; 0.1576 0.9281 0.9450; 0.3443 0.0064 0.1984; 0.5001 0.2527 0.1935; 0.3320 0.1848 0.4364; 0.5114 0.4159 0.4388; 0.3423 0.9923 0.6832; 0.5102 0.2476 0.6842; 0.3276 0.1723 0.9336; 0.5075 0.4207 0.9416; 0.3424 0.4937 0.1977; 0.5012 0.7582 0.1903; 0.3330 0.6689 0.4432; 0.5125 0.9201 0.4349; 0.3243 0.4932 0.6947; 0.5113 0.7497 0.7043; 0.3284 0.6662 0.9507; 0.5032 0.9212 0.9327; 0.6700 0.9907 0.1944; 0.8326 0.2504 0.1771; 0.6708 0.1667 0.4460; 0.8326 0.4138 0.4483; 0.6652 0.0031 0.6855; 0.8332 0.2511 0.6917; 0.6733 0.1697 0.9320; 0.8267 0.4125 0.9358; 0.6631 0.4974 0.1867; 0.8405 0.7527 0.1962; 0.6716 0.6615 0.4464; 0.8337 0.9151 0.4433; 0.6759 0.5034 0.6886; 0.8341 0.7446 0.6864; 0.6708 0.6573 0.9379; 0.8411 0.9188 0.9393"}}, "notes_on_the_results": {"doubts": ["In PBEsol and LDA the wurtzite phase's gap is under 0.6 eV, where a functional's error in the gap can weigh heavily on the responses."]}, "run_times": ["one phase's search with PET-MAD, and its r²SCAN+rVV10 relaxations in our DFT code, 2 runs (96 atoms): 144 to 277 s each on 8 vCPUs (AMD EPYC, Intel Xeon).", "r²SCAN+rVV10 relaxations and responses to fields and strains, for 1 phase, in our DFT code (96 atoms): 14,890 s on 16 vCPUs (Intel Xeon).", "the phases relaxed again in r²SCAN, in our DFT code, with steps from PET-MAD (96 atoms): 132 s on 8 vCPUs (Intel Xeon).", "r²SCAN relaxations and responses to fields and strains, for 1 phase, in our DFT code (96 atoms): 3,935 s on 16 vCPUs (AMD EPYC).", "the phases relaxed again in PBEsol, in our DFT code, with steps from PET-MAD (96 atoms): 54 s on 8 vCPUs (Intel Xeon).", "PBEsol relaxations and responses to fields and strains, for 1 phase, in our DFT code (96 atoms): 2,256 s on 16 vCPUs (AMD EPYC).", "the phases relaxed again in LDA, in our DFT code, with steps from PET-MAD (96 atoms): 50 s on 8 vCPUs (Intel Xeon).", "LDA relaxations and responses to fields and strains, for 1 phase, in our DFT code (96 atoms): 2,958 s on 16 vCPUs (AMD EPYC).", "HSE06 relaxations and responses to fields and strains, for 1 phase, in our DFT code (96 atoms): 11,222 s on 16 vCPUs (AMD EPYC)."]}